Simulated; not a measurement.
{"formula": "Ti(SeO3)2", "space_group": "P2_1/c", "property": "electric field gradients and quadrupole couplings", "method": {"name": "r²SCAN", "program": "dft", "known_error": "In our tests on 74 crystals, 83 quadrupole couplings of various elements lay typically 10% from the measured ones, and within 25% four times in five, though small ones can be far off."}, "notes": ["The gradients are for atoms at rest. Vzz is the tensor's principal value of largest size. A coupling is the size of eQVzz/h, for the isotope's tabulated quadrupole moment Q (Stone, IAEA, INDC(NDS)-0833, 2021). A site's number counts its element's sites in the structure's order.", "The remaining notes are on the crystal's structure and ground state.", "The gap in r²SCAN is typically 20 to 30% too narrow, by our tests."], "caution": "Some of these results are doubtful; see the notes after them.", "values": {"sites": {"Ti": {"Vzz_1e21_V_per_m2": 1.48, "asymmetry": 0.95, "Vzz_axis": "at 76° to its shortest bond (to O)", "isotope": "49Ti", "quadrupole_coupling_size_MHz": 8.85, "highest_NQR_line_MHz": 1.71}, "Se": {"Vzz_1e21_V_per_m2": -35.4, "asymmetry": 0.09}, "O1": {"Vzz_1e21_V_per_m2": 13.8, "asymmetry": 0.11, "isotope": "17O", "quadrupole_coupling_size_MHz": 8.55, "highest_NQR_line_MHz": 2.56}, "O2": {"Vzz_1e21_V_per_m2": 13.7, "asymmetry": 0.12, "isotope": "17O", "quadrupole_coupling_size_MHz": 8.47, "highest_NQR_line_MHz": 2.53}, "O3": {"Vzz_1e21_V_per_m2": 13.7, "asymmetry": 0.16, "isotope": "17O", "quadrupole_coupling_size_MHz": 8.48, "highest_NQR_line_MHz": 2.53}}}, "structure": {"cell": {"a": 4.772, "b": 8.33, "c": 6.846, "beta": 110.91}, "sites": [["Ti", "2a", 0, 0, 0], ["Se", "4e", 0.3656, 0.1417, 0.6784], ["O", "4e", 0.1005, 0.0527, 0.7526], ["O", "4e", 0.26, 0.1616, 0.1712], ["O", "4e", 0.3341, 0.6539, 0.5933]], "relaxed_in": "r²SCAN", "starting_structure": "a measured one from the Crystallography Open Database"}, "ground_state": {"method": "r²SCAN", "program": "dft", "energy_above_hull_meV_per_atom": 0, "magnetic_order": "none"}, "notes_on_the_results": {"notes": ["Where the asymmetry is near 1, Vzz's sign and axis say little."]}, "run_times": {"this_property": ["r²SCAN single point with electric field gradients (18 atoms, 168 k-points): 13 s on 16 vCPUs (Intel Xeon)."]}}